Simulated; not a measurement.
{"formula": "YGe", "space_group": "Pnma", "property": "surface energy and work function", "of": {"face": "(0 0 1)", "termination": "Y, with Ge at 0.14 Å beneath it as cut"}, "method": {"name": "r²SCAN on a slab", "program": "dft", "known_error": "In our r²SCAN tests, work functions were 0.2 eV too low on average and up to 0.7 (37 faces of 16 crystals), and five elements' mean surface energies within 21% of measurement; compounds' are untested."}, "notes": ["The surface stress is rough: in our test on one face of a metal, it went from 0.8 to 1.9 N/m with the mesh and the thickness.", "The cut breaks 19.1 Y–Ge (2.97 to 3.25 Å), 19.1 Y–Y (3.67 to 3.75 Å) and 6.4 Ge–Ge (2.65 Å) bonds per nm², for the two new faces together.", "The slab is bare and stoichiometric. A learned potential (PET-OMat) chose its cut and starting positions, from which r²SCAN relaxed it. A reconstruction may have been missed, and no other thickness was tried."], "values": {"surface_energy_J_per_m2": 1.07, "work_function_eV": 3.21, "tensile_surface_stress_averaged_over_directions_N_per_m": 0.3, "outer_atoms_move_out_from_slab_middle_A": {"Y": -0.11}}, "structure": {"cell": {"a": 7.973, "b": 3.941, "c": 5.78}, "sites": [["Y", "4c", 0.1804, 0.25, 0.1188], ["Ge", "4c", 0.0416, 0.25, 0.6426]], "relaxed_in": "r²SCAN", "starting_structure": "a calculated one from the Alexandria database", "slab": {"atoms": 24, "thickness_A": 17.3, "surface_cell": {"a": 3.94, "b": 7.97, "gamma": 90.0}}}, "ground_state": {"method": "r²SCAN", "program": "dft", "energy_above_hull_meV_per_atom": 0, "magnetic_order": "none"}, "run_times": {"this_property": ["The learned potential PET-OMat, first guess at the structure, which DFT may not use (8 atoms): 9 s on 4 vCPUs (AMD EPYC).", "The learned potential PET-OMat, screening and relaxations of candidate slabs, 3 runs (at most 112 atoms): from 24 s (1 face) to 85 s (14 faces) on 16 vCPUs, summing to 2.3 min.", "r²SCAN relaxation in a fixed cell, 3 runs (cell with vacuum): from 28 s (24 atoms, 50 k-points, 4 steps) to 57 s (32 atoms, 28 k-points, 5 steps) on 16 vCPUs (AMD EPYC), summing to 1.9 min.", "r²SCAN single point, 6 runs: from 11 s (8 atoms, 1,176 k-points) to 43 s (32 atoms, 50 k-points, cell with vacuum) on 16 vCPUs (AMD EPYC), summing to 2.4 min.", "Together these used 1.8 vCPU-hours.", "These runs were for 3 cuts of its faces together."]}}